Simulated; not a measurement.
{"formula": "Zr2CoNi9", "space_group": "P4/mmm", "property": "magnetocrystalline anisotropy and orbital moments", "method": {"name": "r²SCAN with spin–orbit coupling, in the projected form, by second variation, summed by tetrahedra", "program": "dft", "known_error": "On 20 ferromagnetic metals in our tests, given their measured structures and orders, it had the measured easy direction for 16 and the anisotropy constant within a factor of two for 10, but another order can reverse its sign. r²SCAN has no unique form for spins that can tilt. On 60 random magnets with small cells, in the DFT code but with smearing, older PAW data and coarser k-meshes, the spin–orbit part in its multicollinear form, which we trust less, differed from the projected form's by a median of 21%, and had the other sign for 6. In the projected form, second variation came within 10% of self-consistent runs for 56 of the 58 of those that had both."}, "notes": ["The anisotropy field is 2K/M, the magnetic hardness is √(K/μ₀M²), and the bound on the energy product is for a coercivity as large as that field.", "The anisotropy is for 0 K, and includes the dipolar energy. We haven't tested the orbital moments against measurements.", "An element's sites are numbered as they come in the structure.", "The remaining notes are on the crystal's structure and ground state.", "r²SCAN puts the magnetic metals Cr, Fe and Co too low in energy beside many of their compounds, so one that has been made can seem unstable, most of all where that element is among its competing phases.", "r²SCAN can give a metal moments that are too large, or that the real one lacks, and can choose the wrong order."], "caution": "The crystal's structure or ground state is in some doubt; see the notes after the results.", "structure": {"cell": {"a": 3.667, "c": 10.822}, "sites": [["Zr", "2g", 0, 0, 0.3247], ["Co", "1a", 0, 0, 0], ["Ni", "1c", 0.5, 0.5, 0], ["Ni", "2e", 0, 0.5, 0.5], ["Ni", "2h", 0.5, 0.5, 0.3276], ["Ni", "4i", 0, 0.5, 0.1512]], "relaxed_in": "r²SCAN", "starting_structure": "a calculated one from the Alexandria database"}, "values": {"anisotropy_constant_MJ_per_m3": 0.64, "anisotropy_energy_meV_per_magnetic_atom": 0.29, "easy_axis": "c", "direction_is_clear_of_the_k_point_error": true, "anisotropy_field_T": 4.7, "magnetic_hardness_parameter": 2.61, "bound_on_the_energy_product_kJ_per_m3": 24, "spin_magnetisation_T": 0.34, "orbital_moments_μB": {"spins along c": {"Zr": -0.002, "Co": 0.076, "Ni1": 0.058, "Ni3": 0.0, "Ni4": 0.032}, "spins along a": {"Zr": -0.002, "Co": 0.085, "Ni1": 0.053, "Ni3": 0.002, "Ni4": 0.025}}}, "ground_state": {"method": "r²SCAN", "program": "dft", "energy_above_hull_meV_per_atom": 71, "magnetic_order": "ferromagnetic", "kind_of_order_is_decided_in_this_method": false}, "notes_on_the_results": {"notes": ["Spin–orbit coupling is added to the collinear state by second variation. In r²SCAN the spin moments within atomic spheres are Co 2.20, Ni1 0.76, Ni3 0.03, Ni4 0.43 μB. The magnetic atoms are taken to be those of Co and Ni1.", "The easy axis is c. Spins at right angles to it, along a, cost 0.292 meV per magnetic atom more, so K = 0.64 MJ/m³, to within about 0.11 from the k-points and how they are summed.", "In meV per magnetic atom, the energy along a less that along c is made of +0.229 from spin–orbit coupling in second variation with smearing, +0.097 from removing the smearing and −0.034 from the dipolar fields between the atoms (without a sample's shape). Half the change in each element's spin–orbit energy is Zr +0.018, Co −0.183, Ni +0.396. That splits what two elements cause together equally between them, and would add up to the first part if second order were exact.", "Orbital moments are means over a site's atoms, projected on orthogonalised (Löwdin) atomic orbitals, in second variation, and positive where parallel to the atom's spin.", "The dipolar part is summed over the spin density of the run without spin–orbit coupling. It leaves out each atom's field on itself, taking an atom to be all the points that lie nearest to it.", "In its projected form, r²SCAN sees the spin density only along the direction that is being tested, so a tilt of the spins away from that direction has no exchange field.", "The finest k-mesh has 7,776 points. The directions' energies are summed on it by tetrahedra, which have no smearing but converge more slowly with the k-mesh. The density, the spin and orbital moments and the elements' shares have a Gaussian smearing of 0.1 eV. The PAW data and the cutoff, of 561 eV, are the defaults of the DFT code.", "The remaining notes are on the crystal's structure and ground state.", "The magnetic order is undecided, since the lowest states are too close to rank with confidence."]}, "run_times": {"this_property": ["r²SCAN single point (12 atoms, 288 k-points, spin-polarised): 52 s on 4 vCPUs (Intel Xeon).", "NumPy and SciPy, dipolar sum over the spin density: 8 s on 4 vCPUs (Intel Xeon).", "r²SCAN single point with force-theorem magnetic anisotropy, continued from the converged state, 2 runs (12 atoms, 288 k-points, spin-polarised): 6.3 min (2,304-point k-mesh for the non-self-consistent bands) and 15 min (7,776-point k-mesh for the non-self-consistent bands) on 4 vCPUs (Intel Xeon).", "Together these used 87 vCPU-minutes."]}}